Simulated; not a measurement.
{"formula": "Ag3Pb2PaSe6", "space_group": "C2/m", "property": "relaxed structure and formation energy", "method": {"name": "r²SCAN+rVV10", "program": "dft", "known_error": "On compounds of Pa to Cm in our tests, with or without rVV10, it missed over 50 measured formation enthalpies by 0.07 to 0.08 eV per atom and 147 volumes by 2.2% on average. Its competing phases and elements may have used any of our builds. Put on one zero, their energies agreed within 0.13 meV per atom in nine of ten, but about one magnetic run in fifty ended in another state."}, "notes": ["The values with spin–orbit coupling rest on a further run, with no atom moved. All the others leave it out. With Pa to Cm we haven't tested the coupling's effect on the formation energy against measurement, and it can differ much between functionals and between programs.", "The hull is built from a list of measured and predicted phases of these elements, in the same method. Most of those were relaxed by a learned potential and then loosely by DFT, which in a few left the potential's cell as it was.", "In our tests the cohesive energies of 22 transition metals missed by 0.4 eV per atom on average, and a compound carries its elements' errors in proportion.", "In our tests the cohesive energies of Th to Cm missed by up to 1 eV per atom.", "Without spin–orbit coupling, which lowers free atoms of Tl, Pb, Bi and Po, the cohesive energy is too high.", "A label such as Ag1 counts that element's sites, in the structure's order.", "Our list of phases has no other structure of this formula, so none was compared.", "Few compounds of Pa have been made, so a missing competing phase is likelier than usual.", "Protactinium has no stable isotope, so this crystal is radioactive.", "r²SCAN+rVV10 puts Cu's and Ag's filled d levels too high, so such a compound's gap is typically 0.6 to 1.1 eV too narrow, and can close.", "With spin–orbit coupling a gap in r²SCAN+rVV10 is usually too narrow, so it needn't be nearer the real one than the gap without."], "caution": "Some of these results are doubtful; see the notes after them.", "structure": {"cell": {"a": 7.367, "b": 13.047, "c": 6.615, "beta": 110.6}, "sites": [["Ag", "2a", 0, 0, 0], ["Ag", "4g", 0, 0.3491, 0], ["Pb", "4h", 0, 0.1728, 0.5], ["Pa", "2d", 0, 0.5, 0.5], ["Se", "4i", 0.2572, 0, 0.7389], ["Se", "8j", 0.2385, 0.3457, 0.7645]], "relaxed_in": "r²SCAN+rVV10", "before_relaxation": {"source": "a calculated one from the Alexandria database", "space_group": "C2/m", "cell": {"a": 7.417, "b": 13.52, "c": 6.653, "beta": 106.36}, "sites": [["Ag", "2a", 0, 0, 0], ["Ag", "4g", 0, 0.3868, 0], ["Pb", "4h", 0, 0.1828, 0.5], ["Pa", "2d", 0, 0.5, 0.5], ["Se", "4i", 0.2288, 0, 0.7218], ["Se", "8j", 0.221, 0.3505, 0.7548]]}}, "values": {"formation_energy_eV_per_atom": -0.708, "energy_above_hull_meV_per_atom": 5, "cohesive_energy_eV_per_atom": 3.94, "band_gap_eV": 0.95, "gap_is_direct": false, "least_direct_gap_eV": 0.98, "density_g_per_cm3": 8.05, "volume_Å3_per_atom": 24.8, "magnetic_order": "none", "formation_energy_with_spin_orbit_eV_per_atom": -0.677, "band_gap_with_spin_orbit_eV": 0.81, "least_direct_gap_with_spin_orbit_eV": 0.83, "dimensions_of_bonding": 3, "is_polar": false, "nearest_neighbours_Å": {"Ag–Se": 2.73, "Pa–Se": 2.77, "Pb–Se": 3.01}, "neighbours": {"Ag1": "6 Se (4 at 2.84 and 2 at 2.98 Å) [AgSe₆ octahedron, angles 83 to 97°]", "Ag2": "6 Se (2 at 2.73, 2 at 2.81 and 2 at 3.24 Å) [AgSe₆ octahedron, uneven bonds, angles 77 to 96°]", "Pb": "6 Se (4 at 3.01 and 2 at 3.03 Å) [PbSe₆ octahedron, angles 80 to 97°]", "Pa": "6 Se (2 at 2.77 and 4 at 2.83 Å) [PaSe₆ octahedron]", "Se1": "1 Pa at 2.77 Å, 3 Ag (2 at 2.81 and 1 at 2.98 Å) and 2 Pb at 3.01 Å", "Se2": "3 Ag (1 at 2.73, 1 at 2.84 and 1 at 3.24 Å), 1 Pa at 2.83 Å and 2 Pb at 3.01 and 3.03 Å"}, "shortest_distances_of_other_pairs_Å": {"Ag–Pa": 3.85, "Ag–Ag": 3.94}, "lowest_mixture_of_other_formulas": [{"formula": "AgPaSe3", "space_group": "Cmcm", "share_of_atoms": 0.417, "formation_energy_eV_per_atom": -1.1, "structure_is_from": "our own calculations"}, {"formula": "PbSe", "space_group": "Fm-3m", "share_of_atoms": 0.333, "formation_energy_eV_per_atom": -0.669, "structure_is_from": "the Materials Project"}, {"formula": "Ag2Se", "space_group": "P2_12_12_1", "share_of_atoms": 0.25, "formation_energy_eV_per_atom": -0.125, "structure_is_from": "the Materials Project"}], "energy_above_that_mixture_meV_per_atom": 5}, "notes_on_the_results": {"notes": ["DFT reaches this structure both by itself and after a learned potential has taken the relaxation's first steps. No distortion of lower symmetry was looked for, except any that an order of spins or orbitals brings, so the crystal may be unstable against one.", "The crystal's relaxation moved far from the starting structure.", "Through its 6 Se, each Ag shares edges with 6 Ag, 4 Pb and 2 Pa, and corners with 4 Pb and 2 Pa. Through its 6 Se, Pb shares edges with 6 Ag, 3 Pb and 3 Pa, and corners with 6 Ag. Through its 6 Se, Pa shares edges with 6 Ag and 6 Pb, and corners with 6 Ag.", "The formation energy is relative to fcc Ag, fcc Pb, tetragonal Pa and trigonal Se.", "No moments survive from a start with parallel spins.", "The band gap is indirect, from a point near k = (0.1, 0, 0.16) to Γ. At their nearest, the two edges' k-points lie 0.22 Å⁻¹ apart. The least direct gap lies at a point near k = (0.1, 0, 0.13). Here k is in the reciprocal axes of the conventional cell.", "Spin–orbit coupling changes the gap by at most a third, and on average narrows the direct gaps by under a third of the least one, so the bands are taken not to be inverted by it."]}, "run_times": {"relaxation_and_ground_state": ["The learned potential PET-MAD, first guess at the structure, which DFT may not use (12 atoms): 12 s on 4 vCPUs (AMD EPYC).", "r²SCAN+rVV10 single point, 3 runs (12 atoms): from 9 s (3×3×3 k-mesh) to 20 s (36 k-points, spin-polarised) on 4 vCPUs (Intel Xeon), summing to 48 s.", "r²SCAN+rVV10 single point, 2 runs (12 atoms): 7 s (192 k-points) and 7 s (135 k-points) on 16 vCPUs.", "r²SCAN+rVV10 relaxation, 2 runs (12 atoms, 9 steps): 11 s (3×3×3 k-mesh) and 20 s (80 k-points) on 16 vCPUs (Intel Xeon).", "r²SCAN+rVV10 single point with band energies, 2 runs (12 atoms, 36 k-points): 5 s (bands at 65 k-points) and 9 s (bands at 45 k-points) on 16 vCPUs.", "r²SCAN+rVV10 single point with band energies (12 atoms, 36 k-points, bands at 21 k-points): 14 s on 4 vCPUs (Intel Xeon).", "r²SCAN+rVV10+SOC single point with band energies, 2 runs (12 atoms, 3×3×3 k-mesh): 8 s (with a search for the band edges over many further k-points) and 19 s (bands at 13 k-points) on 16 vCPUs.", "Together these used 28 vCPU-minutes."]}}